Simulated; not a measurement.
{"formula": "Rb6PtSn", "space_group": "Amm2", "property": "pair of antisites", "of": {"defect": "two of Pt, Rb and Sn on each other's sites", "charge": 0}, "method": {"name": "r²SCAN supercell, relaxed in a fixed cell", "program": "dft", "known_error": "It wasn't checked against measurement; in our tests larger cells changed it by up to 0.52 eV, and may change it by more where the two atoms aren't neighbours or leave their sites."}, "notes": ["An element's sites are numbered in the order in which the structure lists them.", "The values leave out spin–orbit coupling."], "caution": "The crystal's structure or ground state is in some doubt; see the notes after the results.", "structure": {"cell": {"a": 4.673, "b": 14.685, "c": 15.653}, "sites": [["Rb", "2a", 0, 0, 0], ["Rb", "2b", 0.5, 0, 0.2836], ["Rb", "4d", 0, 0.2065, 0.8252], ["Rb", "4e", 0.5, 0.1357, 0.5959], ["Pt", "2a", 0, 0, 0.7294], ["Sn", "2b", 0.5, 0, 0.8014]], "relaxed_in": "r²SCAN", "starting_structure": "a calculated one from the Alexandria database"}, "values": {"energy_to_exchange_two_nearby_atoms_eV": null}, "ground_state": {"method": "r²SCAN", "program": "dft", "energy_above_hull_meV_per_atom": 47, "magnetic_order": "ferromagnetic", "kind_of_order_is_decided_in_this_method": false}, "notes_on_the_results": {"notes": ["Its energy isn't settled. Of the 32 atoms over 5.8 Å away, it moves 13 by more than the 0.5 Å that is allowed. The largest such move is Rb's 2.20 Å, so the supercell may be too small for it, or the crystal unstable. The crystal itself has a lower form, into which the defect lets it relax. With both atoms back on their own sites, the supercell of 48 atoms relaxes to 6 meV per atom under the crystal, or 0.28 eV in all. There Rb has moved furthest, by 2.55 Å, and to within 0.1 Å the space group is P1. In a metal, so small a gain may come from the sampling of k-points. A pair that lies 0.11 eV above the cheapest fails a check. Of the 30 atoms over 5.3 Å away, it moves 24 by more than the 0.5 Å that is allowed. The largest such move is Rb's 2.76 Å, so the supercell may be too small for it, or the crystal unstable. With both atoms back on their own sites, the supercell doesn't return to the crystal's state, but stays 0.28 eV above it. In a supercell of 48 atoms that repeats every 14.7 Å, the calculation gave 0.46 eV for the exchange of Pt–Sn (2.59 Å). The swap is set against the supercell relaxed without it, which lies 0.28 eV under the undistorted crystal. The cell's net moment changed by −2.38 μB. A lone swap's energy in this crystal may be very different, so nothing here counts as a value. A learned potential (PET-OMat) gave DFT its first guess. Rb4–Sn (3.78 Å), Pt–Rb1 (4.24 Å), Pt–Rb4 (3.71 Å) and Pt–Rb3 (3.38 Å) don't count, since on relaxing one of the two atoms goes back to its own site, or to another site of its element, or a like atom takes the site that it left.", "The remaining notes are on the crystal's structure and ground state.", "The magnetic order is undecided, since no order with opposed spins was tried. DFT often gives a metal weak moments that the real one lacks, so this one's may not be real."]}, "run_times": {"this_property": ["The learned potential PET-OMat, relaxations of a supercell with an antisite pair, 2 runs (48 atoms): 85 s (4 defect positions) and 1.8 min (11 defect positions) on 16 vCPUs (AMD EPYC).", "r²SCAN relaxation in a fixed cell, 12 runs (48 atoms, 9 k-points, spin-polarised): from 8.5 min (27 steps) to 67 min (14 steps) on 16 vCPUs, summing to 6.3 h.", "r²SCAN single point, 29 runs (spin-polarised): from 1.8 min (8 atoms, 288 k-points) to 29 min (48 atoms, 9 k-points) on 16 vCPUs, summing to 5.8 h.", "r²SCAN single point (8 atoms, 54 k-points, spin-polarised): 81 s on 4 vCPUs (Intel Xeon).", "r²SCAN single point, 6 runs (48 atoms, 48 k-points, spin-polarised): 15 to 58 min each on 32 vCPUs, summing to 3.0 h.", "Together these used 289 vCPU-hours.", "Its runs, timed or not, include those on the perfect crystal."]}}